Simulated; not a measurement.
{"formula": "Ti2Co2Pd", "space_group": "P4/mbm", "property": "Bader charges", "method": {"name": "r²SCAN, with Bader's analysis of the density", "program": "our DFT code", "known_error": "In our tests on over 100 crystals, our DFT code's and VASP's mean charges of an element differed by 0.01 e in the median, and by about 0.3 e at most, in perchlorates, where our DFT code's match a calculation with all the electrons."}, "notes": ["A Bader charge is not an oxidation state: in a salt it's usually smaller, and in an alloy it also counts how the atoms share the space.", "Our own script averages the atoms' charges, and gives any maximum of the density on a bond between two like atoms of a non-metal or metalloid to those atoms.", "Electrons between the atoms, as in an electride, count as an atom's unless the density has a maximum there.", "The remaining notes are on the crystal's structure and ground state.", "r²SCAN puts the magnetic metals Cr, Fe and Co too low in energy beside many of their compounds, so one that has been made can seem unstable, most of all where that element is among its competing phases.", "r²SCAN can give a metal moments that are too large, or that the real one lacks, and can choose the wrong order."], "structure": {"cell": {"a": 6.768, "c": 2.958}, "sites": [["Ti", "4g", 0.1772, 0.6772, 0], ["Co", "4h", 0.378, 0.878, 0.5], ["Pd", "2b", 0, 0, 0.5]], "relaxed_in": "r²SCAN", "starting_structure": "a calculated one from the Alexandria database"}, "values": {"mean_charges_e": {"Ti": 1.39, "Co": -0.94, "Pd": -0.9}, "mean_basin_volumes_Å3": {"Ti": 9.7, "Co": 14.7, "Pd": 19.1}}, "ground_state": {"method": "r²SCAN", "program": "our DFT code", "energy_above_hull_meV_per_atom": 126, "magnetic_order": "antiferromagnetic"}, "run_times": {"this_property": ["Our DFT code, r²SCAN single point with Bader charges (10 atoms, 648 k-points, spin-polarised): 58 s on 16 vCPUs (AMD EPYC)."]}}